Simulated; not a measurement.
{"formula": "LiPb2OsO6", "space_group": "I4/m", "property": "band gap", "method": {"name": "HSE06, without phonons or spin–orbit coupling", "program": "dft", "known_error": "In our tests HSE06 left no gap in two magnets that are measured to have one of about 1 eV or more."}, "notes": ["The calculation keeps the crystal's symmetry, so it could miss a gap that needs orbitals or charges to order, or atoms to pair.", "Spin–orbit coupling, which is left out, can open a gap in a partly filled 4d or 5d shell.", "An atomic sphere holds only a third to three quarters of a 4d or 5d ion's spin.", "The remaining notes are on the crystal's structure and ground state.", "Without a U, r²SCAN can turn an insulating oxide or halide with moments into a metal.", "The magnetic orders were compared without spin–orbit coupling, which is strong on Os, and can change which is lowest.", "r²SCAN can give a metal moments that are too large, or that the real one lacks, and can choose the wrong order."], "structure": {"cell": {"a": 5.477, "c": 8.259}, "sites": [["Li", "2a", 0, 0, 0], ["Pb", "4d", 0, 0.5, 0.25], ["Os", "2b", 0, 0, 0.5], ["O", "4e", 0, 0, 0.2686], ["O", "8h", 0.2081, 0.3213, 0]], "relaxed_in": "r²SCAN", "starting_structure": "a calculated one, made by putting other elements into a structure from the Materials Project or the Crystallography Open Database and relaxing it with the learned potential PET-OMat"}, "values": {"band_gap_eV": 0.0, "sizes_of_the_largest_moments_within_atomic_spheres_μB": {"Os": 0.46}}, "ground_state": {"method": "r²SCAN", "program": "dft", "energy_above_hull_meV_per_atom": 0, "band_gap_eV": 0.0, "band_gap_with_spin_orbit_eV": 0.0, "magnetic_order": "antiferromagnetic"}, "run_times": {"this_property": ["HSE06 single point with band energies, 2 runs (20 atoms, 64 k-points, bands at 1 k-point, spin-polarised): 45 to 59 s each on 16 vCPUs (Intel Xeon).", "PBEsol+U single point, 4 runs (20 atoms, 18 k-points, spin-polarised): 8 to 14 s each on 4 vCPUs (Intel Xeon), summing to 45 s.", "PBEsol+U search for the lowest filling of the orbitals (20 atoms, 18 k-points, spin-polarised, light settings): 3.8 min on 4 vCPUs (Intel Xeon).", "Together these used 46 vCPU-minutes."]}}